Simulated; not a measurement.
{"material": "amorphous SiO₂/largely crystalline HfO₂ with an oxide layer of 75% Dy and 25% Rb", "family": "dipole layers between amorphous silica and largely crystalline hafnia", "design": {"dopant": "Rb", "codopant": "Dy", "share": 75}, "added_cations_1e14_per_cm2": {"Dy": 5.44, "Rb": 1.81}, "method": "Learned potentials made this structure. NEP89 quenched the two films, and PET-MAD relaxed them, and then, with every mass set to 25 u, melted the middle of the stack at 5000 K, held it at 3200 K for 4.5 ps, cooled it to 1400 K in 9 ps and then to 100 K, and relaxed it. r²SCAN in our DFT code at 500 eV (PAW, Γ point, dipole correction) then relaxed it for up to 12 steps, towards 0.12 eV/Å. Atoms tagged 0 stayed where the potentials put them, and those tagged 2 moved as one body. The undoped stacks' and crystalline oxides' values were calculated beforehand in our DFT code, with the same PAW files. A threshold shift is the vacuum step of a blank, which is the same stack with a layer of HfO₂, less this stack's. The learned potential is poor for open 4f shells, so it melted Y in place of Dy, and only the DFT relaxation tells the two apart. There Dy is trivalent, with its 4f electrons held in the core, so their levels are left out of the gap.", "check_against_measurements": "This method missed its check: for six elements, differences between mean shifts were 0.32 V off, where 0.25 was allowed and predicting no change gives 0.44. That supports a large change's direction, and not its size. The other quantities are unchecked. Measured with Dy alone, in other stacks: about −0.25 V from a 1 nm cap, of which an unknown share reached the interface (Van Elshocht et al., Journal of Vacuum Science and Technology B 27, 209, 2009). No measured shift was compared for Rb.", "limits": "There is no silicon channel, gate metal or fixed charge, and the layer was put at the interface by hand. The potentials have no explicit long-range electrostatics. PET-MAD's energies favour large dipoles more than r²SCAN's do, so it probably exaggerates differences between layers. The slab's free faces can set its gap. The melt's height is fixed by an assumed volume for each oxide, which the added thickness mostly repeats.", "note": "This is one small glass. Its step scatters from glass to glass by 0.6 to 1.2 V, depending on the layer, so only the mean of many is a prediction. A state's shares are as our DFT code divides it among the atoms, and another division would give other shares.", "caution": "Some of these results are doubtful; see the notes after them.", "zero_of_the_shifts": "The blank only adds HfO₂ to HfO₂, which should shift nothing, yet its vacuum step lies 0.26 ± 0.05 V from that of the stack with no layer, for an unknown cause. So the zero of these shifts is unsure by about that much, and those from the blank were mostly more negative than the measured ones.", "threshold_shift_of_all_cells_V": {"mean": -0.789, "standard_error": 0.092, "cells": 127, "mean_from_the_stack_with_no_layer": -0.521}, "r2SCAN": {"vacuum_step_hafnia_less_silica_eV": -1.988, "slab_gap_eV": 1.999, "highest_filled_state_shares": {"O": 0.94, "Si": 0.05, "Hf": 0.0, "Dy": 0.0, "Rb": 0.01}, "lowest_empty_state_shares": {"O": 0.41, "Si": 0.0, "Hf": 0.59, "Dy": 0.0, "Rb": 0.0}, "threshold_shift_V": 0.989, "largest_force_left_eV_per_angstrom": 0.059, "dopants": {"Dy": {"effective_coordination_number": 5.03, "oxygen_bond_angstrom": 2.242, "share_of_its_oxygens_on_Si": 0.48, "share_of_its_oxygens_on_Hf": 0.57}, "Rb": {"effective_coordination_number": 5.59, "oxygen_bond_angstrom": 2.976, "share_of_its_oxygens_on_Si": 0.93, "share_of_its_oxygens_on_Hf": 0.14}}, "Si_O_Si_bridges": 42, "oxygens_on_one_Si": 12, "O_O_bonds": 0}, "structure_from_the_learned_potentials": {"cell_angstrom": [10.5, 10.5, 30.0], "elements": "O O Si Si Si Si O Si O O O Si O O O O O O O O Si Si Si Si O O O O O O O Si O O O O O O Si O Si O O O Si Si Si Si O O Si Si Si O O O Si O O O O O O Si Si Si O O O O O O Hf O O O Hf O Hf O O Hf Hf O Hf O O O O Hf O Hf Hf O O O O O O O O O O O O O O O O Hf O O Hf Hf O Hf O O O O Hf Hf Hf O Hf Hf Hf Hf O O O O O O Hf O O O O Hf Hf O O Hf O Dy Dy O Dy O O O O Dy O Rb Rb O Dy Dy O O", "tags": "010000111110011101010010010000100010011011011011111011111011000100110000112111222221222122211122112221212111111212222112121212211211222112112121111111111111111111", "positions_angstrom": [[1.488, 1.186, 7.263], [3.44, 1.162, 10.401], [5.208, 3.607, 6.607], [2.001, 6.512, 8.828], [0.108, 1.765, 7.957], [2.524, 10.424, 7.037], [9.693, 5.294, 14.118], [9.662, 0.782, 13.491], [3.96, 3.16, 11.862], [2.993, 1.01, 13.069], [7.569, 9.804, 11.336], [10.142, 4.735, 8.257], [2.964, 9.984, 8.556], [0.416, 8.787, 16.726], [5.365, 9.744, 10.213], [10.134, 2.234, 13.904], [0.076, 7.246, 5.463], [0.624, 6.834, 12.308], [6.92, 10.474, 6.475], [8.536, 9.141, 16.1], [5.449, 0.636, 6.809], [6.545, 5.991, 6.748], [4.245, 4.737, 11.918], [3.738, 6.014, 6.472], [5.057, 3.62, 8.223], [6.676, 3.784, 10.263], [7.717, 6.801, 5.992], [5.443, 2.107, 6.13], [2.614, 6.814, 5.639], [1.752, 9.341, 6.105], [2.274, 7.191, 10.289], [5.653, 4.68, 9.286], [9.348, 0.839, 7.448], [1.266, 7.563, 7.831], [8.128, 0.355, 13.68], [9.539, 5.99, 7.436], [3.376, 6.123, 8.057], [2.769, 5.424, 12.207], [0.126, 6.566, 13.849], [9.103, 8.836, 6.578], [6.939, 0.221, 12.562], [0.223, 1.535, 9.541], [10.342, 3.314, 7.477], [10.247, 0.487, 11.986], [7.505, 2.459, 10.71], [9.23, 7.217, 6.392], [2.944, 1.916, 11.741], [7.384, 10.167, 16.752], [4.705, 5.303, 10.444], [9.134, 4.505, 9.442], [10.465, 1.858, 11.091], [4.172, 0.146, 9.434], [2.204, 6.943, 11.896], [9.042, 2.654, 11.261], [1.365, 6.259, 14.871], [9.899, 7.96, 14.24], [10.02, 9.047, 15.408], [7.96, 9.428, 8.672], [1.402, 2.491, 11.596], [7.42, 1.256, 9.624], [6.523, 4.466, 6.181], [3.907, 4.44, 6.044], [3.986, 0.092, 6.289], [6.99, 10.169, 9.844], [1.427, 7.761, 6.215], [8.323, 10.082, 7.246], [6.729, 1.772, 12.01], [5.079, 5.143, 13.222], [5.176, 6.732, 6.281], [1.083, 5.178, 8.868], [6.45, 5.825, 8.399], [5.37, 0.556, 8.428], [7.278, 3.188, 20.493], [2.698, 0.162, 15.768], [7.53, 4.283, 22.715], [9.146, 5.407, 20.893], [7.524, 9.993, 20.236], [9.656, 6.363, 16.757], [7.531, 8.064, 24.094], [0.535, 6.818, 22.512], [4.03, 4.289, 22.724], [5.781, 5.4, 22.998], [4.028, 8.067, 24.099], [9.334, 0.184, 20.974], [5.781, 0.156, 23.006], [0.53, 4.288, 22.724], [9.28, 1.518, 24.486], [5.47, 0.091, 20.823], [2.279, 1.523, 24.494], [4.03, 2.819, 24.118], [5.78, 1.52, 24.484], [0.482, 8.223, 20.677], [9.408, 7.754, 17.995], [2.262, 5.293, 20.856], [2.28, 9.215, 24.53], [2.28, 3.968, 24.537], [6.088, 5.237, 20.89], [9.186, 3.451, 16.353], [9.277, 3.964, 24.536], [0.533, 9.542, 22.714], [4.023, 1.57, 22.531], [6.324, 8.256, 20.588], [2.279, 6.773, 24.477], [4.54, 6.755, 19.415], [7.529, 1.566, 22.529], [7.496, 6.906, 18.302], [7.718, 3.944, 18.81], [4.019, 9.122, 18.673], [1.927, 2.856, 20.061], [7.504, 6.622, 20.273], [0.307, 1.508, 18.152], [4.018, 6.818, 22.513], [8.9, 2.447, 17.992], [0.532, 8.065, 24.098], [5.782, 9.211, 24.526], [2.28, 0.161, 23.011], [7.53, 9.538, 22.707], [2.322, 0.382, 20.947], [1.815, 3.577, 15.677], [4.029, 9.542, 22.714], [0.519, 1.243, 20.2], [0.53, 2.818, 24.118], [3.952, 1.431, 20.295], [9.282, 6.768, 24.466], [0.456, 4.638, 20.025], [9.28, 5.399, 22.998], [2.28, 5.405, 23.002], [4.246, 8.436, 20.516], [7.526, 1.444, 19.545], [5.783, 3.965, 24.536], [5.196, 3.011, 20.349], [8.85, 8.24, 20.213], [5.778, 6.771, 24.464], [0.532, 1.57, 22.531], [7.53, 2.816, 24.114], [3.375, 1.219, 18.44], [9.718, 2.9, 20.173], [9.279, 9.209, 24.524], [0.603, 9.681, 19.347], [0.05, 4.774, 15.996], [9.282, 0.155, 23.007], [3.813, 4.404, 18.215], [7.529, 6.812, 22.51], [4.111, 4.906, 20.017], [2.376, 8.139, 20.931], [3.483, 6.071, 14.502], [1.632, 1.682, 14.616], [0.268, 6.808, 19.274], [5.484, 7.894, 17.553], [5.934, 9.716, 16.223], [3.048, 7.817, 12.992], [4.307, 7.583, 15.724], [5.665, 10.124, 13.25], [2.298, 3.005, 17.774], [0.012, 10.391, 14.62], [8.378, 6.516, 10.933], [7.479, 3.55, 14.253], [7.873, 1.176, 16.777], [2.176, 9.942, 17.75], [4.121, 9.535, 14.495], [0.582, 4.393, 18.089], [7.477, 9.518, 18.282]]}, "structure_after_r2SCAN": {"cell_angstrom": [10.5, 10.5, 30.0], "elements": "O O Si Si Si Si O Si O O O Si O O O O O O O O Si Si Si Si O O O O O O O Si O O O O O O Si O Si O O O Si Si Si Si O O Si Si Si O O O Si O O O O O O Si Si Si O O O O O O Hf O O O Hf O Hf O O Hf Hf O Hf O O O O Hf O Hf Hf O O O O O O O O O O O O O O O O Hf O O Hf Hf O Hf O O O O Hf Hf Hf O Hf Hf Hf Hf O O O O O O Hf O O O O Hf Hf O O Hf O Dy Dy O Dy O O O O Dy O Rb Rb O Dy Dy O O", "tags": "010000111110011101010010010000100010011011011011111011111011000100110000112111222221222122211122112221212111111212222112121212211211222112112121111111111111111111", "positions_angstrom": [[1.488, 1.186, 7.263], [3.468, 1.22, 10.369], [5.208, 3.607, 6.607], [2.001, 6.512, 8.828], [0.108, 1.765, 7.957], [2.524, 10.424, 7.037], [9.559, 5.514, 14.007], [9.557, 0.934, 13.487], [3.896, 3.241, 11.884], [3.014, 1.04, 13.033], [7.573, 9.861, 11.309], [10.142, 4.735, 8.257], [2.964, 9.984, 8.556], [0.299, 8.929, 16.678], [5.36, 9.747, 10.209], [10.002, 2.406, 13.859], [0.076, 7.246, 5.463], [0.554, 7.021, 12.245], [6.92, 10.474, 6.475], [8.418, 9.324, 16.099], [5.449, 0.636, 6.809], [6.545, 5.991, 6.748], [4.156, 4.825, 11.903], [3.738, 6.014, 6.472], [5.057, 3.62, 8.223], [6.671, 3.808, 10.256], [7.717, 6.801, 5.992], [5.443, 2.107, 6.13], [2.614, 6.814, 5.639], [1.752, 9.341, 6.105], [2.259, 7.255, 10.254], [5.653, 4.68, 9.286], [9.348, 0.839, 7.448], [1.266, 7.563, 7.831], [8.041, 0.45, 13.661], [9.539, 5.99, 7.436], [3.376, 6.123, 8.057], [2.673, 5.517, 12.161], [0.02, 6.774, 13.775], [9.103, 8.836, 6.578], [6.888, 0.265, 12.511], [0.23, 1.531, 9.547], [10.342, 3.314, 7.477], [10.227, 0.553, 12.037], [7.5, 2.48, 10.657], [9.23, 7.217, 6.392], [2.952, 1.953, 11.71], [7.218, 10.371, 16.657], [4.676, 5.313, 10.426], [9.154, 4.506, 9.448], [10.447, 1.885, 11.084], [4.172, 0.146, 9.434], [2.141, 7.048, 11.857], [9.016, 2.655, 11.25], [1.248, 6.432, 14.796], [9.804, 8.174, 14.182], [9.9, 9.234, 15.375], [7.96, 9.428, 8.672], [1.389, 2.498, 11.621], [7.424, 1.278, 9.569], [6.523, 4.466, 6.181], [3.907, 4.44, 6.044], [3.986, 0.092, 6.289], [6.978, 10.199, 9.817], [1.427, 7.761, 6.215], [8.323, 10.082, 7.246], [6.672, 1.798, 11.928], [4.951, 5.264, 13.222], [5.176, 6.732, 6.281], [1.083, 5.178, 8.868], [6.45, 5.825, 8.399], [5.37, 0.556, 8.428], [7.103, 3.426, 20.407], [2.563, 0.391, 15.696], [7.339, 4.519, 22.617], [8.943, 5.624, 20.798], [7.326, 10.22, 20.127], [9.527, 6.529, 16.657], [7.339, 8.3, 23.996], [0.344, 7.053, 22.414], [3.839, 4.524, 22.626], [5.59, 5.635, 22.9], [3.837, 8.302, 24.002], [9.148, 0.39, 20.873], [5.589, 0.391, 22.908], [0.339, 4.524, 22.626], [9.089, 1.754, 24.388], [5.272, 0.322, 20.727], [2.088, 1.758, 24.396], [3.839, 3.054, 24.02], [5.589, 1.756, 24.386], [0.303, 8.468, 20.591], [9.267, 7.902, 17.892], [2.077, 5.506, 20.761], [2.089, 9.451, 24.433], [2.089, 4.203, 24.439], [5.9, 5.47, 20.798], [8.937, 3.682, 16.236], [9.085, 4.199, 24.438], [0.342, 9.778, 22.616], [3.831, 1.805, 22.433], [6.133, 8.476, 20.504], [2.088, 7.008, 24.379], [4.359, 6.988, 19.322], [7.338, 1.801, 22.431], [7.329, 7.119, 18.2], [7.514, 4.183, 18.728], [3.864, 9.358, 18.583], [1.7, 3.074, 19.969], [7.316, 6.851, 20.173], [0.099, 1.736, 18.062], [3.827, 7.054, 22.416], [8.712, 2.693, 17.891], [0.341, 8.301, 24.001], [5.591, 9.447, 24.428], [2.089, 0.397, 22.914], [7.339, 9.774, 22.61], [2.137, 0.61, 20.86], [1.623, 3.724, 15.582], [3.837, 9.778, 22.616], [0.322, 1.458, 20.093], [0.339, 3.054, 24.02], [3.762, 1.669, 20.21], [9.09, 7.004, 24.368], [0.266, 4.854, 19.928], [9.089, 5.634, 22.9], [2.089, 5.641, 22.905], [4.059, 8.67, 20.421], [7.335, 1.675, 19.461], [5.592, 4.2, 24.439], [4.996, 3.247, 20.258], [8.667, 8.459, 20.078], [5.587, 7.007, 24.366], [0.341, 1.806, 22.433], [7.339, 3.052, 24.016], [3.163, 1.429, 18.374], [9.508, 3.119, 20.086], [9.088, 9.444, 24.426], [0.446, 9.909, 19.257], [-0.133, 4.919, 15.861], [9.09, 0.391, 22.909], [3.576, 4.614, 18.144], [7.337, 7.047, 22.412], [3.923, 5.143, 19.922], [2.192, 8.356, 20.858], [3.39, 6.26, 14.475], [1.55, 1.859, 14.46], [0.111, 7.007, 19.216], [5.343, 8.142, 17.486], [5.789, 9.935, 16.067], [2.985, 7.925, 12.946], [4.146, 7.803, 15.694], [5.609, 10.14, 13.154], [2.081, 3.19, 17.679], [-0.097, 10.605, 14.664], [8.504, 6.774, 10.594], [7.354, 3.762, 14.003], [7.737, 1.366, 16.697], [2.038, 10.138, 17.648], [4.014, 9.727, 14.416], [0.346, 4.562, 17.994], [7.161, 9.744, 18.193]]}, "notes_on_the_results": {"known_limit": "Where our DFT code holds a lanthanide's 4f shell in the core, it uses pslibrary's PAW files with an added f projector. That projector was set by agreement with VASP, so a repeat in VASP isn't wholly independent. "}, "run_times": ["melt and quench of 2 cells with the learned potential PET-MAD, 64 runs (162 atoms): 2,013 to 7,165 s each on 4 vCPUs (AMD EPYC, Intel Xeon).", "r²SCAN relaxation in our DFT code, 127 runs (162 atoms): 134 to 1,082 s each on 16 vCPUs (AMD EPYC, Intel Xeon).", "HSE06 single point in our DFT code, 4 runs (162 atoms): 441 to 840 s each on 16 vCPUs (AMD EPYC, Intel Xeon)."]}